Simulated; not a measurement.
{"material": "Pb(111) on Nb-ended NbB₂(0001) (aluminium diboride structure)", "family": "metal films on borides", "design": {"metal": "Pb(111)", "substrate": "NbB2(0001):Nb"}, "interface": "Pb(111) on Nb-ended NbB₂(0001) (aluminium diboride structure)", "metal_structure": "fcc", "model": "A clean film on a clean face, at 0 K. It is strained to a common cell with at least six of its atoms to a layer, and never to a smaller one or a multiple of that, even where the two lattices match, so it usually meets the face at many different sites. The work of adhesion is the work to part them, or twice the metal's surface energy if that is less. The contact angle follows from it by the Young–Dupré equation.", "method": "r²SCAN+rVV10 with PAW at 450 eV, in the DFT code. The learned potential PET-MAD searched for the face's reconstruction and the film's placing, and DFT relaxed the lowest that it found, with the ceramic's lower half held and the film's outer layers rigid. There is no dipole correction. Each material's crystal and surface energy, and an insulator's band edges, were calculated once beforehand, and aren't among this design's timed runs.", "check_against_measurements": {"summary": "The work of adhesion was compared with published wetting, mostly read at second hand (Samsonov 1973, Passerone 2006 and 2007, and others). Nearly all is of liquid drops, whose works were divided by 0.78, the median ratio of the liquids' measured tensions to the calculated surface energies. On 18 pairs, changes were 1.21 J/m² off, against 1.36 for predicting none. All 18 were calculated to wet fully, though 13 were measured at over 90°, perhaps on oxidised faces. Each value is then twice the metal's surface energy, whatever the substrate. With one disputed pair, Cu on TiB₂, the method is no better than predicting no change. The height is unchecked. Those pairs are all on TiB₂, ZrB₂ and HfB₂, so the other borides are unchecked, as are films of Sb, Bi and compounds.", "properties": {"work of adhesion": {"bar": "missed, with an error in a change of 1.21 J/m² where at most 0.45 was allowed, and 55% of signs right where 80% were needed", "least_change_taken_as_resolved": "1.3 J/m²"}}}, "work_of_adhesion_J_per_m2": 0.93, "work_to_part_J_per_m2": 2.79, "work_to_part_before_sides_relax_J_per_m2": 3.15, "work_to_part_by_PET_MAD_J_per_m2": 2.23, "contact_angle_degrees": 0, "metal_surface_energy_J_per_m2": 0.47, "ceramic_surface_energy_mean_of_both_faces_J_per_m2": 3.32, "first_layer_above_highest_ceramic_atom_angstrom": 2.48, "first_layer_to_nearest_ceramic_atom": {"Pb–B": {"least_angstrom": 4.0, "mean_angstrom": 4.1}, "Pb–Nb": {"least_angstrom": 2.77, "mean_angstrom": 2.89}}, "in_the_top_angstrom_of_a_cell_of_the_bare_face": "1 Nb", "area_angstrom2": 74.9, "film_principal_strains": [0.0034, 0.0034], "angle_as_laid_between_film_shortest_in_plane_bond_and_face_shortest_repeat_degrees": 19.1, "k_mesh": [3, 3, 1], "structure_relaxed_by_PET_MAD": {"cell_angstrom": [[9.299, 0.0, 0.0], [-4.65, 8.053, 0.0], [0.0, 0.0, 30.728]], "elements": ["B", "B", "B", "B", "B", "B", "B", "B", "B", "B", "B", "B", "B", "B", "B", "B", "B", "B", "Nb", "Nb", "Nb", "Nb", "Nb", "Nb", "Nb", "Nb", "Nb", "B", "B", "B", "B", "B", "B", "B", "B", "B", "B", "B", "B", "B", "B", "B", "B", "B", "B", "Nb", "Nb", "Nb", "Nb", "Nb", "Nb", "Nb", "Nb", "Nb", "B", "B", "B", "B", "B", "B", "B", "B", "B", "B", "B", "B", "B", "B", "B", "B", "B", "B", "Nb", "Nb", "Nb", "Nb", "Nb", "Nb", "Nb", "Nb", "Nb", "Pb", "Pb", "Pb", "Pb", "Pb", "Pb", "Pb", "Pb", "Pb", "Pb", "Pb", "Pb", "Pb", "Pb", "Pb", "Pb", "Pb", "Pb", "Pb", "Pb", "Pb", "Pb", "Pb", "Pb", "Pb", "Pb", "Pb", "Pb"], "positions_angstrom": [[-0.0, 1.789, 5.5], [-1.55, 4.474, 5.5], [-3.1, 7.158, 5.5], [3.1, 1.789, 5.5], [1.55, 4.474, 5.5], [-0.0, 7.158, 5.5], [6.199, 1.789, 5.5], [4.649, 4.474, 5.5], [3.1, 7.158, 5.5], [1.55, 0.894, 5.5], [0.0, 3.579, 5.5], [-1.55, 6.263, 5.5], [4.65, 0.894, 5.5], [3.1, 3.579, 5.5], [1.55, 6.263, 5.5], [7.749, 0.894, 5.5], [6.2, 3.579, 5.5], [4.65, 6.263, 5.5], [4.65, 8.053, 7.157], [7.749, 2.684, 7.157], [6.199, 5.368, 7.157], [-1.55, 8.053, 7.157], [1.55, 2.684, 7.157], [-0.0, 5.368, 7.157], [1.55, 8.053, 7.157], [4.65, 2.684, 7.157], [3.1, 5.368, 7.157], [0.0, 1.79, 8.788], [-1.55, 4.474, 8.788], [-3.1, 7.158, 8.788], [3.1, 1.79, 8.788], [1.55, 4.474, 8.788], [-0.0, 7.158, 8.788], [6.199, 1.79, 8.788], [4.65, 4.474, 8.788], [3.1, 7.158, 8.788], [1.55, 0.895, 8.788], [0.0, 3.579, 8.788], [-1.55, 6.264, 8.788], [4.65, 0.895, 8.788], [3.1, 3.579, 8.788], [1.55, 6.264, 8.788], [7.749, 0.895, 8.788], [6.2, 3.579, 8.788], [4.65, 6.264, 8.788], [0.0, 0.004, 10.47], [-1.557, 2.686, 10.465], [-3.098, 5.38, 10.47], [3.103, 0.004, 10.47], [1.552, 2.679, 10.47], [0.008, 5.367, 10.465], [6.198, 0.001, 10.467], [4.645, 2.689, 10.47], [3.107, 5.37, 10.47], [-0.014, 1.787, 12.131], [-1.548, 4.482, 12.124], [-3.096, 7.175, 12.142], [3.098, 1.788, 12.148], [1.568, 4.459, 12.126], [0.011, 7.15, 12.139], [6.18, 1.792, 12.13], [4.654, 4.488, 12.144], [3.101, 7.16, 12.132], [1.552, 0.891, 12.147], [-0.004, 3.564, 12.121], [-1.531, 6.27, 12.129], [4.647, 0.899, 12.139], [3.1, 3.577, 12.145], [1.564, 6.258, 12.132], [7.734, 0.901, 12.135], [6.184, 3.599, 12.126], [4.656, 6.278, 12.142], [-4.681, 8.072, 13.682], [-1.603, 2.705, 13.633], [-3.057, 5.416, 13.661], [-1.516, 8.042, 13.685], [1.522, 2.659, 13.673], [0.046, 5.318, 13.632], [1.546, 8.045, 13.667], [4.64, 2.7, 13.686], [3.12, 5.379, 13.675], [4.161, 10.52, 16.196], [0.256, 9.123, 16.194], [6.168, 8.048, 16.176], [1.039, 12.228, 16.17], [7.045, 11.973, 16.163], [-1.725, 15.204, 16.189], [3.88, 14.064, 16.212], [3.799, 10.491, 19.358], [0.412, 9.313, 19.371], [6.391, 8.222, 19.362], [1.08, 12.76, 19.319], [-2.194, 11.692, 19.332], [-1.547, 15.119, 19.363], [4.396, 13.975, 19.356], [5.758, 10.242, 22.368], [2.437, 9.092, 22.368], [-0.884, 7.941, 22.368], [3.102, 12.543, 22.368], [-0.22, 11.392, 22.368], [0.445, 14.844, 22.368], [-2.876, 13.693, 22.368], [1.773, 11.009, 25.228], [-1.548, 9.859, 25.228], [4.43, 8.708, 25.228], [-0.884, 13.31, 25.228], [5.094, 12.16, 25.228], [-3.541, 15.611, 25.228], [2.437, 14.46, 25.228]]}, "structure_relaxed_by_DFT": {"cell_angstrom": [[9.299, 0.0, 0.0], [-4.65, 8.053, 0.0], [0.0, 0.0, 30.728]], "elements": ["B", "B", "B", "B", "B", "B", "B", "B", "B", "B", "B", "B", "B", "B", "B", "B", "B", "B", "Nb", "Nb", "Nb", "Nb", "Nb", "Nb", "Nb", "Nb", "Nb", "B", "B", "B", "B", "B", "B", "B", "B", "B", "B", "B", "B", "B", "B", "B", "B", "B", "B", "Nb", "Nb", "Nb", "Nb", "Nb", "Nb", "Nb", "Nb", "Nb", "B", "B", "B", "B", "B", "B", "B", "B", "B", "B", "B", "B", "B", "B", "B", "B", "B", "B", "Nb", "Nb", "Nb", "Nb", "Nb", "Nb", "Nb", "Nb", "Nb", "Pb", "Pb", "Pb", "Pb", "Pb", "Pb", "Pb", "Pb", "Pb", "Pb", "Pb", "Pb", "Pb", "Pb", "Pb", "Pb", "Pb", "Pb", "Pb", "Pb", "Pb", "Pb", "Pb", "Pb", "Pb", "Pb", "Pb", "Pb"], "positions_angstrom": [[-0.0, 1.789, 5.5], [-1.55, 4.474, 5.5], [-3.1, 7.158, 5.5], [3.1, 1.789, 5.5], [1.55, 4.474, 5.5], [-0.0, 7.158, 5.5], [6.199, 1.789, 5.5], [4.649, 4.474, 5.5], [3.1, 7.158, 5.5], [1.55, 0.894, 5.5], [0.0, 3.579, 5.5], [-1.55, 6.263, 5.5], [4.65, 0.894, 5.5], [3.1, 3.579, 5.5], [1.55, 6.263, 5.5], [7.749, 0.894, 5.5], [6.2, 3.579, 5.5], [4.65, 6.263, 5.5], [4.65, 8.053, 7.157], [7.749, 2.684, 7.157], [6.199, 5.368, 7.157], [-1.55, 8.053, 7.157], [1.55, 2.684, 7.157], [0.0, 5.368, 7.157], [1.55, 8.053, 7.157], [4.65, 2.684, 7.157], [3.1, 5.368, 7.157], [0.0, 1.79, 8.788], [-1.55, 4.474, 8.788], [-3.1, 7.158, 8.788], [3.1, 1.79, 8.788], [1.55, 4.474, 8.788], [0.0, 7.158, 8.788], [6.199, 1.79, 8.788], [4.65, 4.474, 8.788], [3.1, 7.158, 8.788], [1.55, 0.895, 8.788], [0.0, 3.579, 8.788], [-1.55, 6.264, 8.788], [4.65, 0.895, 8.788], [3.1, 3.579, 8.788], [1.55, 6.264, 8.788], [7.749, 0.895, 8.788], [6.2, 3.579, 8.788], [4.65, 6.264, 8.788], [-0.002, 0.002, 10.439], [-1.558, 2.686, 10.435], [-3.099, 5.376, 10.437], [3.102, 0.002, 10.439], [1.549, 2.679, 10.437], [0.004, 5.365, 10.433], [6.198, 0.0, 10.436], [4.644, 2.687, 10.439], [3.103, 5.369, 10.437], [-0.011, 1.786, 12.112], [-1.554, 4.481, 12.111], [-3.098, 7.176, 12.118], [3.097, 1.787, 12.132], [1.564, 4.46, 12.107], [0.005, 7.157, 12.113], [6.18, 1.792, 12.116], [4.652, 4.484, 12.12], [3.101, 7.161, 12.112], [1.55, 0.889, 12.124], [-0.002, 3.565, 12.107], [-1.539, 6.272, 12.11], [4.645, 0.901, 12.118], [3.098, 3.575, 12.118], [1.56, 6.261, 12.112], [7.739, 0.898, 12.116], [6.182, 3.594, 12.109], [4.654, 6.275, 12.125], [-4.666, 8.068, 13.678], [-1.583, 2.696, 13.628], [-3.08, 5.399, 13.654], [-1.53, 8.041, 13.681], [1.532, 2.669, 13.664], [0.022, 5.348, 13.617], [1.546, 8.049, 13.652], [4.639, 2.704, 13.68], [3.105, 5.371, 13.656], [4.219, 10.492, 16.164], [0.22, 9.086, 16.141], [6.171, 7.994, 16.197], [1.146, 12.173, 16.166], [7.202, 11.864, 16.151], [-1.7, 15.154, 16.107], [3.929, 14.026, 16.212], [3.811, 10.513, 19.299], [0.399, 9.338, 19.274], [6.38, 8.225, 19.335], [1.096, 12.745, 19.302], [-2.206, 11.713, 19.29], [-1.575, 15.138, 19.238], [4.375, 13.989, 19.332], [5.746, 10.214, 22.238], [2.425, 9.063, 22.238], [-0.896, 7.913, 22.238], [3.089, 12.515, 22.238], [-0.232, 11.364, 22.238], [0.432, 14.816, 22.238], [-2.889, 13.665, 22.238], [1.761, 10.981, 25.098], [-1.56, 9.83, 25.098], [4.418, 8.68, 25.098], [-0.896, 13.282, 25.098], [5.082, 12.131, 25.098], [-3.553, 15.583, 25.098], [2.425, 14.432, 25.098]]}, "work_of_adhesion_is_capped": "The calculated work to part is larger than the metal's own work of cohesion, so the work of adhesion is the latter. The work to part is the interface's, and a margin of under about 0.1 J/m² doesn't settle which would break first.", "run_times": ["search of a film's placings with PET-MAD (109 atoms): 93 s on 16 vCPUs (AMD EPYC).", "r²SCAN+rVV10 relaxation of a slab, 5 runs (28 to 109 atoms): 40 to 309 s each on 16 vCPUs (AMD EPYC, Intel Xeon)."]}